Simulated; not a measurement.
{"formula": "Sr3AgBiO6", "space_group": "R-3c", "property": "band gap under pressure", "method": {"name": "r²SCAN, from cells of slightly less and more volume with the shape and atoms relaxed, at 0 K", "program": "dft", "known_error": "In our tests of r²SCAN on nine mostly stiff crystals without moments, the gap's dE/d ln V was on average 1.0 eV from the measured one and its dE/dP 7 meV per GPa, though a soft crystal's error per GPa can be many times that."}, "notes": ["The slopes leave out spin–orbit coupling, which can change them.", "The remaining notes are on the crystal's structure and ground state.", "r²SCAN puts Cu's and Ag's filled d levels too high, so such a compound's gap is typically 0.8 to 1.5 eV too narrow, and can close."], "values": {"gap_slope_with_pressure_meV_per_GPa": 18.2, "gap_slope_with_log_volume_eV": -1.64, "least_direct_gap_slope_with_log_volume_eV": -2.46, "hydrostatic_bulk_modulus_GPa": 90.6}, "structure": {"cell": {"a": 9.912, "c": 12.046}, "sites": [["Ag", "6a", 0, 0, 0.25], ["Sr", "18e", 0.3471, 0, 0.25], ["Bi", "6b", 0, 0, 0], ["O", "36f", 0.0297, 0.1893, 0.4013]], "relaxed_in": "r²SCAN", "starting_structure": "a guess, made by putting other elements into another crystal's structure, and relaxing or resizing it with learned potentials"}, "ground_state": {"method": "r²SCAN", "program": "dft", "energy_above_hull_meV_per_atom": 3, "band_gap_eV": 1.56, "band_gap_with_spin_orbit_eV": 1.54, "magnetic_order": "none"}, "notes_on_the_results": {"notes": ["With 2% less and more volume (steps of 0.02 in ln V), and the shape and atoms relaxed, the pressure changes by +1.90 and −1.72 GPa, which is a bulk modulus of 90.6 GPa. Each 1% of volume changes a by 0.38% and c by 0.24%.", "The r²SCAN gap changes by +33 meV when squeezed and by −33 meV when stretched, so dE/d ln V is −1.64 eV and dE/dP is 18.2 meV per GPa.", "The least direct gap changes by +48 meV when squeezed and by −50 meV when stretched, so its dE/d ln V is −2.46 eV and its dE/dP is 27.2 meV per GPa."]}, "run_times": {"this_property": ["r²SCAN relaxation in a fixed cell, 5 runs (22 atoms, 108 k-points): from 8 s (1 step) to 13 s (4 steps) on 16 vCPUs, summing to 56 s.", "r²SCAN single point with band energies (22 atoms, 32 k-points, bands at 26 k-points): 17 s on 4 vCPUs (AMD EPYC).", "r²SCAN single point with band energies, 2 runs (22 atoms, 32 k-points, bands at 26 k-points): 9 s each on 16 vCPUs (AMD EPYC).", "Together these used 21 vCPU-minutes."]}}